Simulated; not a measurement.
{"formula": "KCr5Se8", "space_group": "C2/m", "property": "band gap", "method": {"name": "HSE06, without phonons or spin–orbit coupling", "program": "dft", "known_error": "In our tests on 44 magnetic insulators of 3d metals, HSE06 missed the measured gap, mostly an edge of absorption, by 0.7 eV on average, and was usually too wide."}, "notes": ["The least direct gap is taken within one spin.", "HSE06's band edges were sought on its k-mesh, at points where the ground state's bands lie at or near their edges, and where its own levels pointed to a narrower gap. So a place that symmetry doesn't fix is usually taken from those bands, and is only rough.", "HSE06 can open a false gap in a magnetic chalcogenide, pnictide or intermetallic compound of V, Cr, Fe, Co or Ni that is really a metal, or make a real gap far too wide: in one of our tests three times the measured one.", "Coordinates of k are in the reciprocal axes of the conventional cell.", "The remaining notes are on the crystal's structure and ground state.", "r²SCAN can choose the wrong magnetic order, or give one to a crystal that really has none."], "caution": "The crystal's structure or ground state is in some doubt; see the notes after the results.", "structure": {"cell": {"a": 18.958, "b": 3.677, "c": 9.103, "beta": 105.41}, "sites": [["K", "2a", 0, 0, 0], ["Cr", "2d", 0, 0.5, 0.5], ["Cr", "4i", 0.1579, 0, 0.4745], ["Cr", "4i", 0.2045, 0, 0.8343], ["Se", "4i", 0.0761, 0, 0.6509], ["Se", "4i", 0.2619, 0, 0.3442], ["Se", "4i", 0.3298, 0, 0.0115], ["Se", "4i", 0.4162, 0, 0.677]], "relaxed_in": "r²SCAN", "starting_structure": "a calculated one from the Materials Project"}, "values": {"band_gap_eV": 0.93, "gap_type": "indirect", "valence_top_at": "Γ", "conduction_bottom_at": "near k = (0.09, 0.38, 0.46)", "least_direct_gap_eV": 1.23, "least_direct_gap_at": "near k = (0.14, 0.14, 0.02)"}, "ground_state": {"method": "r²SCAN", "program": "dft", "energy_above_hull_meV_per_atom": 0, "band_gap_eV": 0.49, "magnetic_order": "ferromagnetic"}, "notes_on_the_results": {"notes": ["Both edges belong to the majority spin.", "The remaining notes are on the crystal's structure and ground state.", "The gap depends on the magnetic order: on the k-points of the final runs in r²SCAN, an order with opposed spins at +3.5 meV per Cr has a gap about 0.3 eV wider than the given order's."]}, "run_times": {"this_property": ["HSE06 single point with band energies (14 atoms, 36 k-points, bands at 8 k-points, spin-polarised): 97 s on 16 vCPUs (AMD EPYC).", "PBEsol+U single point, 6 runs (14 atoms, 10 k-points, spin-polarised): 9 to 18 s each on 4 vCPUs (AMD EPYC), summing to 86 s.", "PBEsol+U search for the lowest filling of the orbitals (14 atoms, 10 k-points, spin-polarised, light settings): 22 s on 4 vCPUs (AMD EPYC).", "HSE06 single point with band energies (14 atoms, 36 k-points, bands at 8 k-points, spin-polarised): 12 min on 16 vCPUs (AMD EPYC).", "Together these used 3.8 vCPU-hours."]}}